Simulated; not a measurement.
{"formula": "Na2Li2PaSe4", "space_group": "C2/m", "property": "band gap", "method": {"name": "HSE06, without phonons or spin–orbit coupling", "program": "dft", "known_error": "We have no test on such magnets, and in our tests on four magnetic dioxides of actinides HSE06 missed the measured gap by 0.3 eV on average."}, "notes": ["The least direct gap is taken within one spin.", "Spin–orbit coupling, which is left out, splits a partly filled f shell, and may change this gap markedly.", "Coordinates of k are in the reciprocal axes of the conventional cell.", "The remaining notes are on the crystal's structure and ground state.", "Few compounds of Pa have been made, so a missing competing phase is likelier than usual.", "A partly filled 5f shell has several states in r²SCAN, and a calculation can end in one that is up to 0.1 eV per atom above the lowest, with another gap and another ranking of the magnetic orders.", "r²SCAN puts the filled 5f levels of protactinium too high and the empty ones too low, so the real gap may be much wider than r²SCAN's.", "r²SCAN can choose the wrong magnetic order, or give one to a crystal that really has none."], "caution": "The crystal's structure or ground state is in some doubt; see the notes after the results.", "values": {"band_gap_eV": 2.11, "gap_type": "indirect", "valence_top_at": "zone-boundary point k = (0.5, 0.5, −0.5)", "conduction_bottom_at": "Γ", "least_direct_gap_eV": 2.26, "least_direct_gap_at": "zone-boundary point k = (1, 0, 0)", "band_gap_with_spin_orbit_eV": null}, "structure": {"cell": {"a": 15.439, "b": 4.185, "c": 7.779, "beta": 118.32}, "sites": [["Na", "4i", 0.1532, 0, 0.5416], ["Li", "4i", 0.32, 0, 0.0221], ["Pa", "2a", 0, 0, 0], ["Se", "4i", 0.2119, 0, 0.1926], ["Se", "4i", 0.4962, 0, 0.7433]], "relaxed_in": "r²SCAN", "starting_structure": "a calculated one from the Alexandria database"}, "ground_state": {"method": "r²SCAN", "program": "dft", "energy_above_hull_meV_per_atom": 58, "band_gap_eV": 0.68, "band_gap_with_spin_orbit_eV": 0.56, "magnetic_order": "ferromagnetic", "kind_of_order_is_decided_in_this_method": false}, "notes_on_the_results": {"notes": ["Both edges belong to the majority spin.", "HSE06 with spin–orbit coupling isn't set up here for magnets. The change that the coupling makes in r²SCAN would leave a gap of 1.99 eV, but what it does to this partly filled shell there needn't hold in HSE06.", "The remaining notes are on the crystal's structure and ground state.", "The ground state's moments on protactinium are the spins alone, without the orbital moments that spin–orbit coupling brings. The real moments on protactinium, and their order, may be quite different, or they may vanish.", "The magnetic order is undecided, since the lowest states are too close to rank with confidence."]}, "run_times": {"this_property": ["HSE06 single point with band energies, 2 runs (9 atoms, 36 k-points, bands at 6 k-points, spin-polarised): 1.7 to 4.1 min each on 16 vCPUs.", "PBEsol+U single point, 3 runs (9 atoms, 16 k-points, spin-polarised): 11 to 99 s each on 4 vCPUs (Intel Xeon), summing to 2.2 min.", "PBEsol+U search for the lowest filling of the orbitals (9 atoms, 16 k-points, spin-polarised, light settings): 3.4 min on 4 vCPUs (Intel Xeon).", "Together these used 1.9 vCPU-hours."]}}